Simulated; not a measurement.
{"formula": "LiZnNbO4", "space_group": "P4_322", "property": "relaxed structure and ground state", "method": {"name": "r²SCANh", "program": "dft", "in_general": "The crystal is relaxed with density functional theory in a plane-wave PAW code, using r²SCANh, a hybrid of r²SCAN with a tenth of exact exchange, with spin. DFT starts from a learned potential's guess (PET-MAD or PET-OMat) where that lies near the starting structure, and from the starting structure too where the guess goes far. A few collinear magnetic orders are tried wherever a moment survives, and the relaxation keeps the starting symmetry unless such an order lowers it. All this is at 0 K, for perfectly ordered crystals, without zero-point energy, spin–orbit coupling, a Hubbard U or long-range dispersion forces. Here r²SCAN relaxes each crystal first and searches its magnetic orders. r²SCANh then relaxes it again on a coarser k-mesh, and its energy is corrected to the usual mesh by the change that r²SCAN shows between the two. That leaves an error of about 2 meV per atom in an insulator, and up to 20 in a metal. Where both functionals give a crystal no moments and a gap of over 0.15 eV, and r²SCAN shows that the coarser mesh displaces its structure, that is corrected in the same way."}, "values": {"volume_Å3_per_atom": 10.95, "density_g_per_cm3": 4.96, "formation_energy_eV_per_atom": -2.486, "band_gap_eV": 4.36, "least_direct_gap_eV": 4.52, "magnetic_order": "none"}, "structure": {"cell": {"a": 6.063, "c": 8.343}, "sites": [["Li", "4a", 0, 0.2157, 0], ["Zn", "4c", 0.2586, 0.2586, 0.625], ["Nb", "4b", 0.5, 0.2133, 0], ["O", "8d", 0.017, 0.2637, 0.253], ["O", "8d", 0.2661, 0.4817, 0.0162]], "relaxed_in": "r²SCANh", "starting_structure": "a measured one from the Crystallography Open Database", "before_relaxation": {"space_group": "P4_322", "cell": {"a": 6.08, "c": 8.399}, "sites": [["Li", "4a", 0, 0.2254, 0], ["Zn", "4c", 0.2619, 0.2619, 0.625], ["Nb", "4b", 0.5, 0.2156, 0], ["O", "8d", 0.0186, 0.2637, 0.2549], ["O", "8d", 0.2679, 0.4794, 0.0172]]}}, "measured": ["Measured at an unlisted temperature: a = 6.080 Å and c = 8.399 Å (Marin et al., Journal of Solid State Chemistry 113, 413, 1994; COD 1544336). The relaxed volume is 1.2% smaller. In the measured cell, the relaxed fractional coordinates put every atom within 0.06 Å of its measured place."], "notes_on_the_results": {"notes": ["Relaxed LiZnNbO₄: space group P4_322, 28 atoms in the primitive cell, 10.95 Å³ per atom, 4.96 g/cm³", "Neighbours: Li has 6 O (2 at 2.00, 2 at 2.13 and 2 at 2.28 Å) [LiO₆ octahedron, uneven bonds, angles 79 to 106°]. Zn has 4 O (2 at 1.96 and 2 at 1.97 Å) [ZnO₄ tetrahedron]. Nb has 6 O (2 at 1.86, 2 at 1.98 and 2 at 2.16 Å) [NbO₆ octahedron, uneven bonds, angles 77 to 101°]. O1 has 1 Nb at 1.86 Å, 1 Zn at 1.96 Å and 2 Li at 2.00 and 2.13 Å. O2 has 1 Zn at 1.97 Å, 2 Nb at 1.98 and 2.16 Å and 1 Li at 2.28 Å. The shortest Li–Li distance is 2.79 Å, Li–Nb 3.00 Å, Nb–Nb 3.22 Å, Zn–Nb 3.38 Å, Li–Zn 3.44 Å and Zn–Zn 3.59 Å.", "Formation energy: −2.486 eV per atom, from bcc Li (space group Im-3m), hcp Zn (space group P6_3/mmc), bcc Nb (space group Im-3m) and O₂ molecules.", "Magnetism: no moments.", "r²SCAN had relaxed the crystal to 11.01 Å³ per atom.", "Band gap (r²SCANh): 4.36 eV, indirect, from M to Γ. The least direct gap is 4.52 eV, at Γ. On this structure r²SCAN's gap is 3.46 eV, and its least direct gap is 3.62 eV."]}, "run_times": {"this_calculation": ["The learned potential PET-MAD, first guess at the structure, which DFT may not use (28 atoms): 12 s on 4 vCPUs (Intel Xeon).", "r²SCAN single point, 4 runs (28 atoms): from 6 s (18 k-points) to 31 s (150 k-points) on 4 vCPUs, summing to 73 s.", "r²SCAN relaxation (28 atoms, 36 k-points, 7 steps): 8 s on 16 vCPUs (AMD EPYC).", "r²SCANh relaxation (28 atoms, 18 k-points, 5 steps): 31 s on 16 vCPUs (AMD EPYC).", "r²SCAN single point with band energies, 2 runs (28 atoms, 36 k-points): 18 s (bands at 22 k-points) and 26 s (bands at 65 k-points) on 16 vCPUs (Intel Xeon).", "r²SCAN single point with band energies (28 atoms, 36 k-points, bands at 12 k-points): 11 s on 4 vCPUs (AMD EPYC).", "r²SCANh single point with band energies (28 atoms, 3×3×3 k-mesh, bands at 2 k-points): 36 s on 16 vCPUs (Intel Xeon).", "Together these used 38 vCPU-minutes."]}}